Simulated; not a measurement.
{"formula": "C8H8CaO8", "space_group": "P-1", "property": "Seebeck coefficient against doping and temperature", "of": {"carriers": "holes"}, "method": {"name": "Boltzmann equation at a constant relaxation time, on r²SCAN's bands with spin–orbit coupling and without rVV10", "program": "The DFT code and BoltzTraP2 26.3.1", "known_error": "In our only tests with gaps over 1 eV in r²SCAN, on three oxides and TiCoSb, whose gaps reach 2.2 eV, it fell short of all 14 measured coefficients, typically by a third. Our checks add no k-points between the lines that a note describes, so a value can occasionally be off by several times what they show, above all where many bands cross near an edge, as in a supercell."}, "notes": ["Each mass is that of one parabolic band with as many holes and the same conductivity or Seebeck coefficient.", "The values without an axis are for grains of all orientations side by side. In so low a symmetry the axes are the conductivity's principal ones, which are found anew at each doping and temperature.", "While one sign of carrier conducts, the coefficient depends on how the relaxation time changes with energy, and not on its length. The second set of values has scattering in proportion to the density of states, which in doped crystals missed measurements by more, nearly always falling short, and sometimes had the wrong sign.", "The highest power factor is sought among the dopings of 10¹⁷ to 10²¹ per cm³ that give the coefficient the carriers' own sign, and leave the Fermi level within 0.5 eV of the gap.", "Doping only moves the Fermi level in the static crystal's bands, which is crude at 10²¹ per cm³. Phonon drag and polarons are left out, and whether the crystal can be so doped or so heated isn't calculated.", "The remaining notes are on the crystal's structure and ground state.", "The gap in r²SCAN+rVV10 is typically 20 to 30% too narrow, by our tests."], "caution": "Some of these results are doubtful; see the notes after them.", "structure": {"cell": {"a": 5.98, "b": 7.472, "c": 10.867, "alpha": 106.15, "beta": 94.31, "gamma": 93.13}, "sites": [["Ca", "2i", 0.1425, 0.0713, 0.1711], ["H", "2i", 0.1523, 0.249, 0.7628], ["H", "2i", 0.143, 0.4688, 0.2106], ["H", "2i", 0.1647, 0.6555, 0.0779], ["H", "2i", 0.1781, 0.822, 0.5977], ["H", "2i", 0.2935, 0.1062, 0.8162], ["H", "2i", 0.2647, 0.8884, 0.3832], ["H", "2i", 0.3512, 0.2512, 0.5887], ["H", "2i", 0.4689, 0.0035, 0.3592], ["C", "2i", 0.1236, 0.5614, 0.6544], ["C", "2i", 0.314, 0.5886, 0.0446], ["C", "2i", 0.3162, 0.5285, 0.5742], ["C", "2i", 0.3549, 0.8194, 0.9204], ["C", "2i", 0.3772, 0.4386, 0.0875], ["C", "2i", 0.4007, 0.6686, 0.5222], ["C", "2i", 0.4169, 0.3604, 0.5504], ["C", "2i", 0.4338, 0.654, 0.9584], ["O", "2i", 0.0352, 0.7167, 0.6676], ["O", "2i", 0.0554, 0.4405, 0.7067], ["O", "2i", 0.1444, 0.1333, 0.7879], ["O", "2i", 0.1692, 0.8778, 0.9599], ["O", "2i", 0.2581, 0.3813, 0.1722], ["O", "2i", 0.307, 0.8357, 0.5438], ["O", "2i", 0.3261, 0.9366, 0.3174], ["O", "2i", 0.4685, 0.8962, 0.8539]], "relaxed_in": "r²SCAN+rVV10", "starting_structure": "a measured one from the Crystallography Open Database"}, "values": {"net_doping_per_cm3": [1e+18, 1e+19, 1e+20, 1e+21], "seebeck_coefficient_microvolt_per_K": {"300 K": [725, 526, 326, 109], "600 K": [741, 542, 343, 134], "900 K": [758, 560, 360, 155]}, "seebeck_coefficient_with_scattering_by_density_of_states_microvolt_per_K": {"300 K": [729, 530, 330, 113], "600 K": [749, 550, 351, 144], "900 K": [768, 569, 370, 167]}, "seebeck_coefficient_by_axis_microvolt_per_K": {"best conducting": {"300 K": [721, 522, 322, 105], "600 K": [735, 536, 337, 126], "900 K": [750, 552, 352, 146]}, "second": {"300 K": [743, 544, 344, 126], "600 K": [765, 566, 367, 163], "900 K": [785, 586, 388, 186]}, "third": {"300 K": [732, 534, 333, 115], "600 K": [737, 539, 339, 126], "900 K": [747, 548, 349, 139]}}, "conductivity_over_relaxation_time_1e18_per_ohm_m_s": {"300 K": [0.00031, 0.0031, 0.03, 0.24], "600 K": [0.00016, 0.0016, 0.016, 0.13], "900 K": [0.00012, 0.0011, 0.011, 0.097]}, "conductivity_over_relaxation_time_by_axis_1e18_per_ohm_m_s": {"best conducting": {"300 K": [0.00072, 0.0072, 0.071, 0.56], "600 K": [0.00037, 0.0037, 0.037, 0.3], "900 K": [0.00025, 0.0025, 0.025, 0.21]}, "second": {"300 K": [0.00016, 0.0016, 0.016, 0.14], "600 K": [9.9e-05, 0.00099, 0.0098, 0.085], "900 K": [7.8e-05, 0.00078, 0.0077, 0.07]}, "third": {"300 K": [3.9e-05, 0.00039, 0.0038, 0.032], "600 K": [2.1e-05, 0.00021, 0.0021, 0.017], "900 K": [1.4e-05, 0.00014, 0.0014, 0.012]}}, "fermi_level_below_the_valence_band_top_eV": {"300 K": [-0.2, -0.14, -0.08, -0.01], "600 K": [-0.42, -0.3, -0.18, -0.05], "900 K": [-0.64, -0.46, -0.28, -0.09]}, "conductivity_mass_in_electron_masses": {"300 K": [92, 92, 94, 120], "600 K": [170, 170, 170, 210], "900 K": [240, 250, 250, 290]}, "seebeck_mass_in_electron_masses": {"300 K": [6.0, 6.0, 5.8, 4.0], "600 K": [3.4, 3.4, 3.3, 2.6], "900 K": [2.6, 2.6, 2.5, 2.1]}, "highest_power_factor_over_relaxation_time_1e10_W_per_m_K2_s": {"300 K": 0.46, "600 K": 0.3, "900 K": 0.25}, "doping_at_that_power_factor_per_cm3": {"300 K": 4e+20, "600 K": 5e+20, "900 K": 6e+20}, "seebeck_coefficient_at_that_power_factor_microvolt_per_K": {"300 K": 205, "600 K": 203, "900 K": 204}, "gap_of_these_bands_eV": 2.38}, "ground_state": {"method": "r²SCAN+rVV10", "program": "dft", "energy_above_hull_meV_per_atom": 122, "magnetic_order": "none"}, "notes_on_the_results": {"notes": ["The holes are so heavy that they may hop rather than move in bands, which the calculation assumes.", "The bands have a gap of 2.38 eV, against a gap of 2.38 eV without spin–orbit coupling.", "Within 0.3 eV of their top, the valence bands have maxima at the zone-boundary point k = (0, 0.5, −0.5) (one valley) and at the zone-boundary point k = (0.5, 0, −0.5) (one valley, 0.15 eV lower). Here k is in the reciprocal axes of the conventional cell. Valleys with a barrier of under 15 meV between them count as one. Where two bands cross, the interpolation can make the crossing look like a valley.", "The sums count the calculated bands' states within 1.2 eV of the band edges, with BoltzTraP2's limit on the Fermi function's argument (fd._FD_XMAX) set to 60. For the second set, our script finds the mean squared velocity at each energy in bins of 0.005 meV, on up to eight randomly shifted k-meshes.", "BoltzTraP2 interpolated the bands from 381 k-points that symmetry leaves distinct, and misses further points near the edges by about 1 meV. The crystal's lattice planes lie up to 10.4 Å apart, so each k-point near a band edge was put on a line of 12 across the zone, at right angles to those planes. As a check, the sums were repeated with lines of half as many, and with a Fourier series that is smoother from one line to the next, each time with other random shifts. That changes the given tables of Seebeck coefficients and conductivities by 3% or less, with a coefficient's size taken as at least 86 μV/K and at most 500.", "The remaining notes are on the crystal's structure and ground state.", "Its volume ends 6% smaller than in the measured structure from which it began."]}, "run_times": {"this_property": ["r²SCAN single point, 2 runs (50 atoms): 8 s (24 k-points) and 20 s (90 k-points) on 16 vCPUs (AMD EPYC).", "r²SCAN single point with band energies, 3 runs (50 atoms, 24 k-points): from 12 s (bands at 30 k-points) to 28 s (bands at 114 k-points) on 16 vCPUs (AMD EPYC), summing to 58 s.", "r²SCAN+SOC single point with band energies, 2 runs (50 atoms, 24 k-points): 48 s (bands at 46 k-points) and 2.7 min (bands at 127 k-points) on 16 vCPUs (Intel Xeon).", "r²SCAN+SOC single point with band energies, 2 runs (50 atoms, 24 k-points, bands at 127 k-points): 2.2 to 4.0 min each on 16 vCPUs (Intel Xeon).", "BoltzTraP2, band interpolation and Boltzmann transport, 3 runs (50 atoms, 5 bands): from 6 s to 8 s (both of those: 381 irreducible k-points) on 4 vCPUs (AMD EPYC), summing to 21 s.", "BoltzTraP2, band interpolation and search for valleys (50 atoms, 5 bands, 133 irreducible k-points): 2 s on 4 vCPUs (AMD EPYC).", "Together these used 3.0 vCPU-hours."]}}